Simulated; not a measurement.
{"formula": "Cu2Ga2Te3S", "space_group": "C2", "property": "effective masses", "method": {"name": "r²SCAN+rVV10 without spin–orbit coupling or phonons, as the bare bands' conductivity masses, averaged over each edge's carriers at 300 K", "program": "The DFT code and BoltzTraP2 26.3.1", "known_error": "In our tests against HSE06 with spin–orbit coupling, r²SCAN's mean masses were 8% off for the electrons of 12 semiconductors and 13% off for the holes of nine, which were mostly too light."}, "notes": ["A carrier's mass is the harmonic mean over directions.", "The distance to the next band is the least at one k-point, among the states within 0.1 eV of the edge.", "Spin–orbit coupling on its heavy atoms can change the masses markedly.", "The remaining notes are on the crystal's structure and ground state.", "r²SCAN+rVV10 puts Cu's and Ag's filled d levels too high, so such a compound's gap is typically 0.6 to 1.1 eV too narrow, and can close."], "values": {"electron_mass_mₑ": 0.13, "electron_masses_by_direction_mₑ": {"at 20° from a": 0.11, "along b": 0.13, "at 20° from the normal to the ab plane": 0.15}, "electron_density_of_states_mass_mₑ": 0.12, "effective_density_of_conduction_states_at_300_K_per_cm3": 1e+18, "conduction_bottom_at": "Γ", "distance_to_the_next_conduction_band_eV": 0.83, "hole_mass_mₑ": 0.45, "hole_masses_by_direction_mₑ": {"at 20° from the normal to the ab plane": 0.23, "along b": 0.57, "at 20° from a": 1.6}, "hole_density_of_states_mass_mₑ": 0.62, "effective_density_of_valence_states_at_300_K_per_cm3": 1.2e+19, "valence_top_at": "Γ", "distance_to_the_next_valence_band_eV": 0.03}, "structure": {"cell": {"a": 12.885, "b": 5.837, "c": 5.816, "beta": 116.17}, "sites": [["Cu", "4c", 0.113, 0, 0.8357], ["Ga", "4c", 0.1194, 0.4545, 0.3866], ["Te", "2a", 0, 0.7312, 0], ["Te", "4c", 0.2495, 0.7221, 0.7656], ["S", "2b", 0, 0.2252, 0.5]], "relaxed_in": "r²SCAN+rVV10", "starting_structure": "a calculated one, made by putting other elements into a structure from the Materials Project or the Crystallography Open Database and relaxing it with the learned potential PET-OMat"}, "ground_state": {"method": "r²SCAN+rVV10", "program": "dft", "energy_above_hull_meV_per_atom": 29, "magnetic_order": "none"}, "run_times": {"this_property": ["r²SCAN+rVV10 single point with band energies, 5 runs (8 atoms, 135 k-points): from 10 s (bands at 72 k-points) to 23 s (bands at 320 k-points) on 16 vCPUs (AMD EPYC), summing to 97 s.", "r²SCAN+rVV10 single point with band energies (8 atoms, 135 k-points, bands at 14 k-points): 15 s on 4 vCPUs (AMD EPYC).", "BoltzTraP2, band interpolation and Boltzmann transport (8 atoms, 4 bands, 604 irreducible k-points): 27 s on 4 vCPUs (AMD EPYC).", "Together these used 29 vCPU-minutes."]}}